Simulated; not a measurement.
{"formula": "Ca3Ag4Al2", "space_group": "C2/m", "property": "electric field gradients and quadrupole couplings", "method": {"name": "r²SCAN", "program": "dft", "known_error": "In our tests on 74 crystals, 83 quadrupole couplings of various elements lay typically 10% from the measured ones, and within 25% four times in five, though small ones can be far off."}, "notes": ["The gradients are for atoms at rest. Vzz is the tensor's principal value of largest size. A coupling is the size of eQVzz/h, for the isotope's tabulated quadrupole moment Q (Stone, IAEA, INDC(NDS)-0833, 2021). A site's number counts its element's sites in the structure's order."], "caution": "Some of these results are doubtful; see the notes after them.", "structure": {"cell": {"a": 11.051, "b": 4.636, "c": 8.803, "beta": 113.3}, "sites": [["Ca", "2a", 0, 0, 0], ["Ca", "4i", 0.3628, 0, 0.3077], ["Ag", "4i", 0.0919, 0, 0.4161], ["Ag", "4i", 0.2744, 0, 0.9235], ["Al", "4i", 0.3369, 0, 0.664]], "relaxed_in": "r²SCAN", "starting_structure": "a calculated one from the Alexandria database"}, "values": {"sites": {"Ca1": {"Vzz_1e21_V_per_m2": -1.11, "asymmetry": 0.92, "isotope": "43Ca", "quadrupole_coupling_size_MHz": 1.09, "highest_NQR_line_MHz": 0.213}, "Ca2": {"Vzz_1e21_V_per_m2": 0.7, "asymmetry": 0.06, "isotope": "43Ca", "quadrupole_coupling_size_MHz": 0.688, "highest_NQR_line_MHz": 0.147}, "Ag1": {"Vzz_1e21_V_per_m2": -7.43, "asymmetry": 0.46}, "Ag2": {"Vzz_1e21_V_per_m2": 11.9, "asymmetry": 0.59}, "Al": {"Vzz_1e21_V_per_m2": 2.2, "asymmetry": 0.59, "Vzz_axis": "towards a neighbouring Ag", "isotope": "27Al", "quadrupole_coupling_size_MHz": 7.8, "highest_NQR_line_MHz": 2.21}}}, "ground_state": {"method": "r²SCAN", "program": "dft", "energy_above_hull_meV_per_atom": 37, "magnetic_order": "none"}, "notes_on_the_results": {"notes": ["By Löwdin's projections, Al's p orbital along the axis of Vzz holds 0.82 electrons, and the two across it 0.96 each on average. These counts move charge from anions to cations, so they compare only between sites with like neighbours, and to about 0.03 electron. In our tests an imbalance of under 0.2 electron followed the gradient poorly.", "At Ca1, Ca2, Ag1 and Ag2, a coarser mesh of k-points may change the gradient by up to a quarter, or by 0.04 × 10²¹ V/m² where it is small.", "Where the asymmetry is near 1, Vzz's sign and axis say little."]}, "run_times": {"this_property": ["r²SCAN single point with electric field gradients, 2 runs (9 atoms): 18 s (980 k-points) and 34 s (1,920 k-points) on 16 vCPUs (AMD EPYC).", "r²SCAN single point (9 atoms, 432 k-points): 12 s on 16 vCPUs (AMD EPYC).", "Together these used 17 vCPU-minutes."]}}